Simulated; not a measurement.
{"formula": "Fr2LiBiI6", "space_group": "Fm-3m", "property": "effective masses", "method": {"name": "r²SCAN+rVV10 without spin–orbit coupling or phonons, as the bare bands' conductivity masses, averaged over each edge's carriers at 300 K", "program": "The DFT code and BoltzTraP2 26.3.1", "known_error": "Without spin–orbit coupling, masses in compounds of Tl, Pb, Bi, Po or At can be far off, and in our tests on two lead chalcogenides were about four times the measured ones or more."}, "notes": ["The distance to the next band is the least at one k-point, among the states within 0.1 eV of the edge.", "Spin–orbit coupling on its heavy atoms can change the masses markedly.", "Spin–orbit coupling splits a degenerate valence top, and in our tests on nine cubic crystals made the holes' density-of-states mass 1.8 times lighter.", "The remaining notes are on the crystal's structure and ground state.", "Nearly all the compounds of Fr from which the hull is built are copies of like elements' compounds, so a missing competing phase is likelier than usual.", "Without spin–orbit coupling, the gap in r²SCAN+rVV10 of a compound of Pb, Bi or Po can be far wider than the real one, as it is in PbTe and Bi₂Te₃.", "With spin–orbit coupling a gap in r²SCAN+rVV10 is usually too narrow, so it needn't be nearer the real one than the gap without."], "caution": "Some of these results are doubtful; see the notes after them.", "values": {"electron_mass_mₑ": 0.39, "electron_density_of_states_mass_mₑ": 1.0, "effective_density_of_conduction_states_at_300_K_per_cm3": 2.6e+19, "conduction_bottom_at": "L", "distance_to_the_next_conduction_band_eV": 1.13, "hole_mass_mₑ": 1.2, "hole_density_of_states_mass_mₑ": 5.0, "effective_density_of_valence_states_at_300_K_per_cm3": 2.8e+20, "valence_top_at": "Γ", "distance_to_the_next_valence_band_eV": 0.0}, "structure": {"cell": {"a": 11.988}, "sites": [["Fr", "8c", 0.25, 0.25, 0.25], ["Li", "4a", 0, 0, 0], ["Bi", "4b", 0.5, 0.5, 0.5], ["I", "24e", 0.2454, 0, 0]], "relaxed_in": "r²SCAN+rVV10", "starting_structure": "a guess, made by putting other elements into another crystal's structure, with its cell estimated from like compounds, by learned potentials and a fit to DFT's volumes"}, "ground_state": {"method": "r²SCAN+rVV10", "program": "dft", "energy_above_hull_meV_per_atom": 18, "magnetic_order": "none"}, "notes_on_the_results": {"notes": ["Three bands meet at the valence top, to within 5 meV.", "With spin–orbit coupling the conduction bottom is at Γ, so the electrons' masses may differ from these."]}, "run_times": {"this_property": ["r²SCAN+rVV10 single point with band energies, 2 runs (10 atoms, 3×3×3 k-mesh): 32 s (bands at 1 k-point) and 41 s (bands at 10 k-points) on 4 vCPUs (Intel Xeon).", "r²SCAN+rVV10 single point with band energies, 5 runs (10 atoms, 3×3×3 k-mesh): from 25 s (bands at 65 k-points) to 84 s (bands at 320 k-points) on 16 vCPUs (Intel Xeon), summing to 4.2 min.", "BoltzTraP2, band interpolation and Boltzmann transport (10 atoms, 9 bands, 341 irreducible k-points): 7 s on 4 vCPUs (Intel Xeon).", "Together these used 72 vCPU-minutes."]}}